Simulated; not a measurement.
{"formula": "Hf2Ir", "space_group": "Fd-3m", "property": "optical response and colour of a metal", "method": {"name": "r²SCAN", "program": "dft", "known_error": "In our tests on 21 metals, its reflectance near 633 nm missed the measured one by 4 percentage points in the median, but by 19 to 28 in copper, TiN and AuAl₂, and in an earlier test by 38 in VN."}, "notes": ["The spectrum is that of independent particles, without local fields or spin–orbit coupling. The free electrons' damping isn't calculated, but taken as 0.1 eV. The transitions between bands are smeared by 0.1 eV, and their lifetimes, which would smooth peaks and dips, are left out.", "A reflectance is a flat surface's at normal incidence, and the colour is that of its mirror reflection in daylight. They and ε are means over polarisations. The film is free-standing and has that mean ε, and the sunlight is AM1.5G. The sphere is far smaller than the wavelength, and a value for a range is a mean over photon energy. The dip is the lowest clear local minimum from 390 to 750 nm, and its place is only rough.", "The lowest plasmon is taken as the first energy at which ε₁ rises through zero with an ε₂ under 2, or under 5 if that zero is sharp. The strongest peak of energy loss can lie far higher. Over 8 eV ε₁ often grazes zero, so the plasmon can be many eV wide, and another zero could have counted. Its energy hasn't been tested against measurement."], "caution": "The crystal's structure or ground state is in some doubt; see the notes after the results.", "structure": {"origin_choice": 2, "cell": {"a": 12.346}, "sites": [["Hf", "16c", 0, 0, 0], ["Hf", "48f", 0.4379, 0.125, 0.125], ["Ir", "32e", 0.2225, 0.2225, 0.2225]], "relaxed_in": "r²SCAN", "starting_structure": "a calculated one from the Materials Cloud three-dimensional crystals database, as copied in the data set Massive Atomic Diversity"}, "values": {"unscreened_plasma_energy_of_free_electrons_eV": 1.91, "lowest_plasmon_eV": 15.68, "interband_onset_eV": null, "reflectance_percent": {"450 nm": 50, "550 nm": 48, "633 nm": 55, "650 nm": 56}, "permittivity_at_633_nm": {"ε1": 1.4, "ε2": 23}, "dip_in_reflectance": {"wavelength_nm": 480, "reflectance_percent": 45}, "interband_ε2": {"0.5 eV": 43, "0.75 eV": 33, "1 eV": 40, "1.25 eV": 36, "1.5 eV": 24, "2 eV": 22, "3 eV": 22, "5 eV": 13}, "colour_CIELAB": {"L*": 75, "a*": 5, "b*": 0, "C*": 5}, "sunlight_absorbed_by_an_opaque_piece_percent": 45, "daylight_through_a_10_nm_film_percent": 24, "absorption_of_a_small_sphere_in_water_um2_per_um3": {"400 to 700 nm": 11, "700 to 1350 nm": 4.1}, "mean_interband_ε2_from_800_to_2500_nm": 35}, "ground_state": {"method": "r²SCAN", "program": "dft", "energy_above_hull_meV_per_atom": 42, "magnetic_order": "none"}, "notes_on_the_results": {"notes": ["The mean ε₁ first rises through zero at 0.46 eV, but with an ε₂ of 50 that is too damped to count as a plasmon. The lowest zero that is sharp, or has little loss, is the plasmon at 15.68 eV.", "Up to 8 eV, the mean ε₂ of the transitions between bands has a local peak of 24 at 2.9 eV. It is already over 1 at 0.3 eV, the lowest energy that is looked at, so no onset is given. A clear window, in which it stays under 1 just above the plasmon, is looked for only where the plasmon lies under 5 eV.", "The absorption of a small sphere of it in water has no strong, clear peak between 0.5 and 5 eV, but rises to 41 μm² per μm³ by 5 eV. The sphere's plasmon needs ε₁ near −3.5 and a small ε₂.", "The remaining notes are on the crystal's structure and ground state.", "The crystal lies 42 meV per atom above another structure of this formula, one from OQMD in space group Pnma."]}, "run_times": {"this_property": ["r²SCAN single point with independent-particle optics (24 atoms, 5×5×5 k-mesh, 533 bands, k·p interpolation between the k-points): 4.0 min on 4 vCPUs (AMD EPYC)."]}}